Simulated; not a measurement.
{"formula": "YZnAsO", "space_group": "P4/nmm", "property": "point defect", "of": {"defect": "As vacancy"}, "method": {"name": "r²SCAN supercell at one k-point, searched from several starting structures in PBEsol, corrected for its size, and set against HSE06's band edges", "program": "VASP 6.6.1, with our DFT code for the band edges and the permittivity, and pydefect 0.10.1 for the correction", "known_error": "Seven anion vacancies' levels were 0.6 eV from measured ones on average; formation energies were 0.5 eV off for Schottky and Frenkel pairs, nearly all in halides, and a like calculation of neutral oxygen vacancies was 0.8 eV off."}, "notes": ["Charges from +3 to −3 were calculated, in a supercell of 64 atoms whose images lie 11.1 Å apart. There, at one mean-value k-point, away from Γ, VASP relaxed 18 defect structures with PBEsol, and then, with r²SCAN, the best at each charge that the defect held. A relaxation stops, often at its first step in the second functional, once it is predicted to gain under 4 meV more in the first or 8 meV in the second, and that gain is counted. One that runs out of steps may have up to 50 meV left. The size correction (after Kumagai and Oba) uses a static permittivity of 18 to 29 by axis.", "Aligned by the mean electrostatic potential, HSE06's valence-band top lies 0.22 eV below r²SCAN's, and its conduction-band bottom 0.03 eV below r²SCAN's, whose gap is 1.60 eV with the supercell's settings. Unless it is said below, a deep level stays put while those edges move, so its depth changes by that edge's shift.", "The remaining notes are on the crystal's structure and ground state.", "The gap in r²SCAN is typically 20 to 30% too narrow, by our tests."], "values": {"host_band_gap_eV": 1.79, "stable_charges": [1, -1, -2, -3], "further_charges_may_be_stable": true, "transition_levels": [{"charges": "+1/-1", "above_valence_band_eV": 1.1, "below_conduction_band_eV": 0.69}, {"charges": "-1/-2", "above_valence_band_eV": 1.27, "below_conduction_band_eV": 0.52}, {"charges": "-2/-3", "above_valence_band_eV": 1.4, "below_conduction_band_eV": 0.39}], "formation_energy_with_fermi_level_at_valence_band_top_eV": {"+1": 0.42, "0": 1.56, "-1": 2.62, "-2": 3.9, "-3": 5.3}, "formation_energy_with_fermi_level_in_mid_gap_eV": 1.32, "growth_for_these_energies": {"favours_the_defect": "most", "chemical_potentials_from_elements_at_0_K_eV": {"As": -0.72}, "in_equilibrium_with": ["elemental Zn", "solid Y₂O₃ from the Materials Project", "solid YAs from the Materials Project"]}, "opposite_growth": {"chemical_potentials_from_elements_at_0_K_eV": {"As": -0.14}, "in_equilibrium_with": ["solid Y₂O₃ from the Materials Project", "solid YAs from the Materials Project", "solid ZnAs₂ from the Materials Project"], "adds_to_formation_energy_eV": 0.58}, "unpaired_electrons": {"+1": 0, "-1": 0, "-2": 1, "-3": 0}, "capture_of_a_carrier": {"charge_before": -1, "captures": "hole", "zero_phonon_line_eV": 1.07, "relaxation_energy_eV": 0.75, "mean_phonon_energy_meV": null, "huang_rhys_factor": null, "classical_barrier_to_nonradiative_capture_eV": null, "emission_peak_if_radiative_eV": null, "emission_width_at_300_K_eV": null}}, "structure": {"origin_choice": 2, "cell": {"a": 3.938, "c": 8.88}, "sites": [["Y", "2c", 0.25, 0.25, 0.3783], ["Zn", "2a", 0.75, 0.25, 0], ["As", "2c", 0.25, 0.25, 0.8197], ["O", "2b", 0.75, 0.25, 0.5]], "relaxed_in": "r²SCAN", "starting_structure": "a calculated one from the Materials Project"}, "ground_state": {"method": "r²SCAN", "program": "our DFT code", "energy_above_hull_meV_per_atom": 0, "magnetic_order": "none"}, "notes_on_the_results": {"notes": ["The level (+1/−1) takes more than one electron at once, but there the charge 0 lies 0.03 eV higher, so near that a negative U isn't shown.", "At a charge of +1, its 4 nearest Zn (at first 2.54 Å away) move about 0.15 Å inwards. At a charge of −1, one Zn atom nearby moves 2.1 Å, into the empty site, and then has 3 Zn at 2.59 to 2.66 Å and 2 Y at 3.13 Å. At a charge of −2, with one unpaired electron and 58% of the atoms' spin on three Zn and three As, one Zn atom nearby moves 2.1 Å, into the empty site, and then has 3 Zn at 2.49 to 2.61 Å and 2 Y at 3.07 Å. At a charge of −3, one Zn atom nearby moves 2.2 Å, into the empty site, and then has 3 Zn at 2.40 to 2.55 Å and 2 Y at 3.04 Å.", "At a charge of −1 the defect can capture a hole from the valence-band top, which frees 1.07 eV. The atoms then rearrange, by 16.7 amu^½ Å in mass-weighted distance, and give 0.75 eV to phonons, so the emission peaks at 0.32 eV. Of that relaxation, 0.13 eV is the correction for the cell's size, mostly for the ions' polarisation beyond it. The motion and its forces are only those within the cell. An atom moves by 1.5 Å or more, so that distance is too long if a like site lies nearer. By the forces that set off that motion, the phonons' mean energy is 15 meV, and so the Huang–Rhys factor is 51. That makes the band 0.25 eV wide at half its height in the cold, and 0.47 eV at 300 K. The two states' parabolas cross 0.04 eV up, which is the classical barrier to capture without light. Any error in HSE06's gap passes into these energies. This capture is at the level (0/−1), 1.07 eV above the valence-band top and 0.73 eV below the conduction-band bottom. That isn't among the levels above, since the state at a charge of 0 misses being stable by 0.03 eV where it comes nearest. In that state, with one unpaired electron and 30% of the atoms' spin on two Zn, its 4 nearest Zn (at first 2.54 Å away) move about 0.3 Å inwards. One pair of parabolas doesn't describe so long a move, so the phonons' energy, the Huang–Rhys factor and the barrier can't be trusted. By these energies so much of what the capture frees goes to phonons that it would hardly give light, so its peak and width are only for information. In our tests in GaN, this method's emission peaks were 0.15 to 0.9 eV too low.", "O₂ is taken as no richer than at 1000 K and 1 bar, and all else is at 0 K. With the Fermi level less than 0.03 eV below the conduction-band bottom its energy is below zero, so it would form until it had pushed the Fermi level back.", "The charge −2 is stable by only 0.06 eV, which is within this method's error, so it may not be stable at all. At a charge of −1, −2 and −3 it has in effect become Zn on As's site beside a vacancy of Zn. No barrier to that change was calculated, so a plain vacancy may persist, with other levels. Only the nearest neighbours are listed, so longer bonds may be left out."]}, "run_times": {"this_property": ["Our DFT code, r²SCAN single point (8 atoms, 64 k-points): 6 s on 4 vCPUs (AMD EPYC).", "Our DFT code, HSE06 single point with band energies (8 atoms, 64 k-points, bands at 1 k-point): 26 s on 16 vCPUs (AMD EPYC).", "Our DFT code, r²SCAN single point with band energies (8 atoms, 128 k-points, bands at 4 k-points): 5 s on 4 vCPUs (AMD EPYC).", "Our DFT code, r²SCAN DFPT Γ-point phonons, permittivity and Born charges with their ground state (8 atoms, 100 k-points, 500-point k-mesh for the density and further k-points of its own for the field's response): 59 s on 16 vCPUs (AMD EPYC).", "pydefect, finite-size charge corrections, 21 runs: 2 to 5 s each on 4 vCPUs, summing to 61 s.", "Its runs, timed or not, include those on the perfect crystal, and any on an element, but not those behind its hull of competing phases."]}}